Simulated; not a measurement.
{"formula": "Hf3Pd4In2", "space_group": "P-3m1", "property": "plasma frequency and Fermi velocity", "method": {"name": "r²SCAN", "program": "The DFT code and BoltzTraP2 26.3.1", "known_error": "In our tests on 28 metals, its plasma frequencies missed the measured ones by 13% in the median and were mostly too high, most of all in the magnets Fe and FeSn, at 1.7 and 2.6 times the measured."}, "notes": ["BoltzTraP2 interpolated the bands from 2887 irreducible k-points. The sums over the Fermi surface are at 300 K, without spin–orbit coupling. The plasma frequency is Drude's, unscreened. All electrons are taken to have one mean free path λ, which isn't calculated. Correlations that make electrons heavier are left out."], "structure": {"cell": {"a": 4.637, "c": 8.714}, "sites": [["Hf", "1a", 0, 0, 0], ["Hf", "2d", "1/3", "2/3", 0.4163], ["Pd", "2c", 0, 0, 0.3395], ["Pd", "2d", "1/3", "2/3", 0.0875], ["In", "2d", "1/3", "2/3", 0.7736]], "relaxed_in": "r²SCAN", "starting_structure": "a calculated one from the Alexandria database"}, "values": {"plasma_frequency_eV": 2.22, "rms_fermi_velocity_1e5_m_per_s": 2.82, "resistivity_times_mean_free_path_1e-16_ohm_m2": 30.6, "lowest_plasma_frequency_eV": 2.07, "highest_plasma_frequency_eV": 2.49, "resistivity_times_mean_free_path_along_best_axis_1e-16_ohm_m2": 26.7, "resistivity_times_mean_free_path_along_worst_axis_1e-16_ohm_m2": 33.0}, "ground_state": {"method": "r²SCAN", "program": "dft", "energy_above_hull_meV_per_atom": 82, "magnetic_order": "none"}, "notes_on_the_results": {"notes": ["The plasma frequency is 2.07 eV in the ab plane and 2.49 along c, with a root mean square of 2.22. On their own k-mesh, these sums have 0.43 states per eV and atom at the Fermi level.", "The resistivity times λ is 33.0 × 10⁻¹⁶ Ω m² in the ab plane and 26.7 along c, with a harmonic mean of 30.6."]}, "run_times": {"this_property": ["r²SCAN single point with band energies (9 atoms, 375 k-points, bands at 69 k-points): 62 s on 4 vCPUs (Intel Xeon).", "r²SCAN single point with band energies, 10 runs (9 atoms, 375 k-points): from 11 s (bands at 429 k-points) to 44 s (bands at 1,040 k-points) on 16 vCPUs, summing to 4.1 min.", "BoltzTraP2, band interpolation and Boltzmann transport, 5 runs (9 atoms, 6 bands): from 4 s (69 irreducible k-points) to 76 s (2,887 irreducible k-points) on 4 vCPUs (AMD EPYC), summing to 98 s.", "Together these used 76 vCPU-minutes."]}}